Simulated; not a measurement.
{"formula": "MgMo2O2(PO4)2", "space_group": "P1", "property": "relaxed structure and formation energy", "method": {"name": "r²SCAN+U (U = 2.7 eV on Mo)", "program": "dft", "known_error": "On oxides and halides with a U in our tests, it missed measured formation enthalpies by 0.03 eV per atom and volumes by 1% on average. Its competing phases and elements may have used one too. Put on one zero, their energies agreed within 0.13 meV per atom in nine of ten, but about one magnetic run in fifty ended in another state."}, "notes": ["DFT took every step of the relaxation. No distortion of lower symmetry was looked for, except any that an order of spins or orbitals brings, so the crystal may be unstable against one.", "The hull is built from a list of measured and predicted phases of these elements, in the same method. Most of those were relaxed by a learned potential and then loosely by DFT, which in a few left the potential's cell as it was.", "The energies of the metals with a U, and of O₂, F₂ and Cl₂, each have a shift that is fitted to measured formation enthalpies.", "A label such as Mo1 counts that element's sites, in the structure's order.", "The formation energy is relative to hcp Mg, Mo's fitted energy, black P (measured enthalpies usually start from red P or else from white P, which lies higher) and O₂'s fitted energy.", "Its gap is called direct or indirect in the zone of the magnetic cell, which is twice as large as the crystal's primitive cell and folds its bands.", "The gap in r²SCAN+U may be too narrow, but a U on Mo or W can also open a gap in a crystal that is really a metal.", "r²SCAN+U can choose the wrong magnetic order, or give one to a crystal that really has none."], "caution": "Some of these results are doubtful; see the notes after them.", "structure": {"cell": {"a": 5.309, "b": 5.491, "c": 7.296, "alpha": 108.14, "beta": 107.54, "gamma": 96.33}, "sites": [["Mg", "1a", 0, 0, 0], ["Mo", "1a", 0.7391, 0.3769, 0.7316], ["Mo", "1a", 0.7425, 0.4091, 0.2429], ["P", "1a", 0.072, 0.0204, 0.4823], ["P", "1a", 0.419, 0.7615, 0.9899], ["O", "1a", 0.0515, 0.725, 0.3742], ["O", "1a", 0.118, 0.6612, 0.8507], ["O", "1a", 0.3581, 0.1517, 0.6306], ["O", "1a", 0.4219, 0.0565, 0.0945], ["O", "1a", 0.4834, 0.6181, 0.1412], ["O", "1a", 0.6244, 0.7365, 0.8784], ["O", "1a", 0.6802, 0.4415, 0.4735], ["O", "1a", 0.8385, 0.3016, 1.0019], ["O", "1a", 0.8817, 0.0517, 0.6061], ["O", "1a", 0.9902, 0.1339, 0.3049]], "relaxed_in": "r²SCAN+U (U = 2.7 eV on Mo)", "before_relaxation": {"source": "a calculated one from the Materials Project", "space_group": "P1", "cell": {"a": 5.366, "b": 5.589, "c": 7.418, "alpha": 108.43, "beta": 107.83, "gamma": 96.05}, "sites": [["Mg", "1a", 0, 0, 0], ["Mo", "1a", 0.7419, 0.3753, 0.7288], ["Mo", "1a", 0.7462, 0.4082, 0.2417], ["P", "1a", 0.0788, 0.0213, 0.4747], ["P", "1a", 0.4197, 0.7601, 0.9921], ["O", "1a", 0.0594, 0.7309, 0.3701], ["O", "1a", 0.1155, 0.6608, 0.8551], ["O", "1a", 0.3687, 0.1529, 0.619], ["O", "1a", 0.4227, 0.0533, 0.0926], ["O", "1a", 0.4849, 0.621, 0.1428], ["O", "1a", 0.6202, 0.7301, 0.877], ["O", "1a", 0.6852, 0.4487, 0.4862], ["O", "1a", 0.839, 0.2965, 0.9847], ["O", "1a", 0.8976, 0.0619, 0.6037], ["O", "1a", 0.9961, 0.136, 0.3004]]}}, "values": {"formation_energy_eV_per_atom": -2.416, "energy_above_hull_meV_per_atom": 38, "band_gap_eV": 1.33, "gap_is_direct": true, "least_direct_gap_eV": 1.33, "density_g_per_cm3": 3.87, "volume_Å3_per_atom": 12.52, "magnetic_order": "antiferromagnetic", "kind_of_order_is_decided_in_this_method": true, "net_moment_μB_per_formula_unit": 0.0, "dimensions_of_bonding": 3, "is_polar": true, "nearest_neighbours_Å": {"P–O": 1.51, "Mo–O": 1.77, "Mg–O": 1.95}, "neighbours": {"Mg": "5 O at 1.95 to 2.13 Å [1 more O at 2.86 Å]", "Mo1": "6 O at 1.96 to 2.18 Å [MoO₆ octahedron, uneven bonds, angles 79 to 97°]", "Mo2": "6 O at 1.77 to 2.17 Å [MoO₆ octahedron, uneven bonds, angles 79 to 97°]", "P1 and P2": "4 O at 1.51 to 1.57 Å", "O1, O3, O5 and O9": "1 P at 1.51 to 1.54 Å and 1 Mo at 2.00 to 2.07 Å (P–O–Mo 130 to 156°)", "O2, O4, O6 and O10": "1 P at 1.54 to 1.57 Å, 1 Mg at 2.09 to 2.13 Å and 1 Mo at 2.16 to 2.18 Å", "O7": "2 Mo at 1.77 and 1.96 Å (153° apart)", "O8": "2 Mo at 1.91 and 2.07 Å and 1 Mg at 1.95 Å"}, "shortest_distances_of_other_pairs_Å": {"Mg–Mo": 3.12, "Mo–Mo": 3.63}, "lowest_mixture_of_other_formulas": [{"formula": "Mg2P2O7", "space_group": "P2_1/c", "share_of_atoms": 0.367, "formation_energy_eV_per_atom": -2.866, "structure_is_from": "the Materials Project"}, {"formula": "MoO(PO4)", "space_group": "P4/n", "share_of_atoms": 0.233, "formation_energy_eV_per_atom": -2.251, "structure_is_from": "the Materials Project"}, {"formula": "MoO2", "space_group": "P4_2/mnm", "share_of_atoms": 0.2, "formation_energy_eV_per_atom": -2.052, "structure_is_from": "the Materials Project"}, {"formula": "MoPO4", "space_group": "Cmcm", "share_of_atoms": 0.2, "formation_energy_eV_per_atom": -2.339, "structure_is_by_analogy": true}], "energy_above_that_mixture_meV_per_atom": 38, "lower_form_from_a_second_start": {"space_group": "P1", "cell": {"a": 5.263, "b": 5.493, "c": 7.265, "alpha": 107.1, "beta": 108.21, "gamma": 96.78}, "sites": [["Mg", "1a", 0, 0, 0], ["Mo", "1a", 0.7473, 0.3861, 0.8175], ["Mo", "1a", 0.7536, 0.4071, 0.3263], ["P", "1a", 0.0819, 0.0239, 0.5802], ["P", "1a", 0.4338, 0.7661, 1.0629], ["O", "1a", 0.0583, 0.731, 0.4739], ["O", "1a", 0.1331, 0.6567, 0.9112], ["O", "1a", 0.373, 0.149, 0.7336], ["O", "1a", 0.4271, 0.057, 0.16], ["O", "1a", 0.4986, 0.6223, 0.2156], ["O", "1a", 0.644, 0.7471, 0.9541], ["O", "1a", 0.6663, 0.4334, 0.5472], ["O", "1a", 0.8671, 0.3148, 1.0946], ["O", "1a", 0.8989, 0.0514, 0.7158], ["O", "1a", 0.9941, 0.1495, 0.4144]]}}, "notes_on_the_results": {"notes": ["Through its 5 O, Mg shares edges with 2 Mo and 1 P, and corners with 2 Mo and 2 P. Through its 6 O, each Mo shares an edge with 1 Mg, and corners with 1 Mg, 2 Mo (Mo–O–Mo 135 to 153°) and 4 P. Through its 4 O, P1 shares corners with 1 Mg and 4 Mo. Through its 4 O, P2 shares an edge with 1 Mg, and corners with 1 Mg and 4 Mo.", "Started from a learned potential's guess instead, DFT relaxes the crystal into another form, with space group P1 and 12.37 Å³ per atom, which is 6 meV per atom lower, and which the energy above the hull doesn't count. That form is antiferromagnetic, with moments of up to 1.49 μB within atomic spheres.", "Neighbours in that form: Mg has 5 O at 1.96 to 2.12 Å. Mo1 has 6 O at 1.98 to 2.16 Å [MoO₆ octahedron, angles 80 to 97°]. Mo2 has 6 O at 1.77 to 2.16 Å [MoO₆ octahedron, uneven bonds, angles 83 to 96°]. P1 and P2 have 4 O at 1.52 to 1.57 Å. O1, O3, O5 and O10 have 1 P at 1.52 to 1.54 Å and 1 Mo at 2.00 to 2.11 Å (P–O–Mo 136 to 150°). O2, O4, O6 and O9 have 1 P at 1.54 to 1.57 Å, 1 Mg at 2.07 to 2.12 Å and 1 Mo at 2.12 to 2.16 Å. O7 has 2 Mo at 1.77 and 1.98 Å (149° apart). O8 has 2 Mo at 1.91 and 2.08 Å and 1 Mg at 1.96 Å. The shortest Mg–Mo distance is 3.04 Å and Mo–Mo 3.61 Å.", "The other values and the later notes are of the crystal, and not of that form.", "Another structure of this formula, one from the Materials Project in space group P-1, lies 1 meV per atom below the crystal, which counts as a tie, and its volume is about 4% smaller.", "Occupations of the d shells' natural orbitals, out of 1 for each spin, with U = 2.7 eV on Mo: Mo1, majority 0.98, 0.91, 0.89, 0.31, 0.27 and minority 0.27, 0.24, 0.12, 0.11, 0.09; Mo2, majority 0.98, 0.52, 0.48, 0.39, 0.31 and minority 0.36, 0.29, 0.25, 0.23, 0.14.", "The electrons with a U may settle in several states, and this is the lowest that a search found in this cell."]}, "run_times": {"relaxation_and_ground_state": ["The learned potential PET-MAD, first guess at the structure, which DFT may not use (15 atoms): 15 s on 4 vCPUs (AMD EPYC).", "r²SCAN+U single point, 6 runs (15 atoms): from 19 s (60 k-points, light settings) to 44 s (48 k-points, spin-polarised) on 4 vCPUs (AMD EPYC), summing to 3.1 min.", "r²SCAN+U single point, 66 runs (spin-polarised): from 9 s (30 atoms, 18 k-points, light settings) to 1.8 min (30 atoms, 144 k-points) on 16 vCPUs (AMD EPYC), summing to 28 min.", "r²SCAN+U search for the lowest filling of the orbitals, 4 runs (spin-polarised, light settings): from 24 s (30 atoms, 8 k-points) to 2.1 min (15 atoms, 18 k-points) on 4 vCPUs (AMD EPYC), summing to 4.3 min.", "r²SCAN+U relaxation, 15 runs: from 13 s (15 atoms, 112 k-points, 2 steps) to 81 s (30 atoms, 30 k-points, spin-polarised, 9 steps) on 16 vCPUs (AMD EPYC), summing to 11 min.", "r²SCAN+U single point with band energies, 2 runs (30 atoms, 120 k-points, spin-polarised): 86 s (bands at 24 k-points) and 2.5 min (bands at 130 k-points) on 16 vCPUs (AMD EPYC).", "Together these used 12 vCPU-hours."]}}